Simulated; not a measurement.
{"formula": "Ca2Pt4Ge3Si", "space_group": "P-4m2", "property": "Bader charges", "method": {"name": "r²SCAN, with Bader's analysis of the density", "program": "our DFT code", "known_error": "In our tests on over 100 crystals, our DFT code's and VASP's mean charges of an element differed by 0.01 e in the median, and by about 0.3 e at most, in perchlorates, where our DFT code's match a calculation with all the electrons."}, "notes": ["Sites are numbered by element in the order of the structure's list, and are given only where an element's atoms differ by 0.05 e or more.", "A Bader charge is not an oxidation state: in a salt it's usually smaller, and in an alloy it also counts how the atoms share the space.", "Our own script averages the atoms' charges, and gives any maximum of the density on a bond between two like atoms of a non-metal or metalloid to those atoms.", "Electrons between the atoms, as in an electride, count as an atom's unless the density has a maximum there.", "The values leave out spin–orbit coupling."], "structure": {"cell": {"a": 4.262, "c": 10.146}, "sites": [["Ca", "2g", 0, 0.5, 0.2542], ["Pt", "1a", 0, 0, 0], ["Pt", "1b", 0.5, 0.5, 0], ["Pt", "2g", 0, 0.5, 0.6224], ["Ge", "1c", 0.5, 0.5, 0.5], ["Ge", "2g", 0, 0.5, 0.8666], ["Si", "1d", 0, 0, 0.5]], "relaxed_in": "r²SCAN", "starting_structure": "a calculated one from the Alexandria database"}, "values": {"mean_charges_e": {"Ca": 1.45, "Pt": -1.21, "Ge": 0.36, "Si": 0.85}, "charges_of_unlike_sites_e": {"Pt1": -0.85, "Pt2": -0.85, "Pt3": -1.57, "Ge1": 0.44, "Ge2": 0.32}, "mean_basin_volumes_Å3": {"Ca": 13.4, "Pt": 24.1, "Ge": 15.9, "Si": 13.3}}, "ground_state": {"method": "r²SCAN", "program": "our DFT code", "energy_above_hull_meV_per_atom": 21, "magnetic_order": "none"}, "run_times": {"this_property": ["Our DFT code, r²SCAN single point with Bader charges (10 atoms, 486 k-points): 41 s on 4 vCPUs (AMD EPYC)."]}}